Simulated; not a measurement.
{"property": "adsorption energy", "adsorbate": "CHF3", "adsorbate_name": "trifluoromethane", "adsorbate_formula": "CHF3", "surface": "bare C54-TiSi₂(001)", "series": ["Adsorption of the fluoromethanes on bare C54-TiSi₂(001), changing the number of F", "Adsorption of compounds of C on bare C54-TiSi₂(001), changing the ligands", "Adsorption of CHF3 on bare silicides and aluminides, changing the compound"], "definition": "The energy of the slab with one adsorbate, less those of the relaxed clean slab and the free adsorbate, so that a negative one means binding. It has no zero-point, thermal or spin–orbit term.", "method": "Plane-wave PAW DFT, with a dipole correction and Gaussian smearing of 0.2 eV, extrapolated to none. r²SCAN+rVV10 relaxed the slabs at a cutoff of 570 eV with a shifted 2×2 mesh, and their energies are single points with a Γ-centred 3×3 mesh. rev-vdW-DF2, vdW-DF2 and optB88-vdW each relaxed the lowest structure and its references again, with no search of its own (so a looser form may be lower in it) and with the slab scaled to its own lattice, at 510 eV (570 for vdW-DF2 and optB88-vdW). The free adsorbate is in a box, at Γ with 0.01 eV of smearing. The DFT code's cutoffs are the middle of a smooth edge, and its single points have its search for lower electronic states. The slab's runs have no spin.", "slab": "The slab was cut from the bulk crystal, with 4 atomic layers. The lowest 2 are held at the bulk's places. Its cell has 32 Ti and 64 Si, and one adsorbate on one side, which is 0.64 per nm².", "search": "The learned potential PET-MAD with D3 and another learned potential proposed poses from 208 starts and 48 further moves. DFT took a few steps in 10 trials, and went on to relax 2. The search was for the whole molecule, and didn't look for its reactions, whose products may lie much lower. Starts were put in contact, so a barrier may lie between the gas and a structure here.", "known_errors": "This sort of face wasn't checked against measurements. On others r²SCAN+rVV10 mostly bound small adsorbates too strongly, with mean errors of 23% for atoms, radicals and CO on bare metals, 31% for other molecules there and 41% on bare conducting compounds. Against the RPA on its own structures, on Cu, Ru, Mo and TiN, r²SCAN+rVV10 bound molecules more strongly by 0.42 eV on average (44%, in 38 cases), and atoms and radicals by 0.45 eV (12%, in 17). rev-vdW-DF2 did so by 21% and 13%. In 70 random cases, two searches that were at least as thorough as this one differed by over 0.05 eV in five (by up to 1.2 eV, or about 50%), and in a sixth only one of them found a minimum with the molecule whole. So a lower structure is missed in a few per cent or more. In 25 cases, 1.3 to 2 times the area moved the energy by 0.02 eV on average (1%), and 0.19 at most. On ten metallic faces two more held layers moved CO's and O's energies by 0.06 eV on average (2%), and by 0.13 at most.", "notes": ["This four-layer slab takes a slight (2×1) distortion, which is calculated and not a measured one.", "The energies here count from a higher, metastable form."], "adsorption_energy_eV": {"r²SCAN+rVV10": -0.5, "rev-vdW-DF2": -0.4, "vdW-DF2": null, "optB88-vdW": -0.48}, "why_null": {"vdW-DF2": "The slab doesn't keep its form in that functional, where atoms of the clean one moved by up to 1.1 Å."}, "agreement": "The 3 functionals agree on the sign. They span 0.10 eV, or 20% of r²SCAN+rVV10's value.", "log10_of_the_desorption_rate_per_s": {"about": "Only an estimate, which takes the binding energy for the barrier. Its prefactor of 1e16 per second is assumed, and could be off by two or three powers of ten. Each 0.1 eV of error in the energy is about another, and r²SCAN+rVV10 mostly binds too strongly, so the true rate is probably higher, and may lie outside the range. A reaction may come first.", "150 °C": {"r²SCAN+rVV10": 10, "range_over_the_functionals": [10, 11]}, "300 °C": {"r²SCAN+rVV10": 12, "range_over_the_functionals": [12, 12]}}, "in_r²SCAN+rVV10": {"geometry": {"about": "A bond here is a distance within 0.4 Å of the sum of two covalent radii, or 0.3 Å with H.", "binding": "1 of its F is bonded to 1 Ti of the surface.", "bonds_to_the_surface": {"adsorbate F (which had bonds to 1 C) to surface Ti": {"ang": [2.29], "bond_index_ICOBI": [0.15]}}, "height_of_its_lowest_F_over_the_outermost_Si_and_Ti_ang": 2.31, "its_most_changed_bonds_free_and_adsorbed_ang": {"C–F": [[1.339, 1.391], [1.338, 1.323], [1.338, 1.323]], "C–H": [[1.091, 1.091]]}, "largest_move_in_the_slab_but_for_H_ang": {"Ti": 0.07}, "shortest_distance_to_its_periodic_images_ang": 10.62}, "parts_of_the_energy_eV": {"straining_the_slab": 0.02, "straining_the_adsorbate": 0.05, "joining_the_two_in_those_shapes": -0.57}, "rVV10's_term_within_the_whole_eV": -0.17, "bader_charges_e": {"net_on_the_adsorbate's_atoms": -0.05, "at_its_closest_bonds_before_and_after": {"adsorbate F (which had bonds to 1 C)": [-0.67, -0.7], "surface Ti": [1.23, 1.29]}}, "dipole_of_the_free_adsorbate_debye": 1.56, "work_function_clean_and_covered_eV": [3.84, 3.75], "d_band_centre_of_the_clean_site_from_the_fermi_level_eV": {"Ti": 0.96}, "vibrations": {"about": "Harmonic and unscaled. The slab is fixed but for atoms bonded to the adsorbate (unless 6.5 or more times as heavy as their partner), so some modes are partly the slab's. The zero-point change is with all of it fixed. The adsorbed list has only modes with over 12% of their kinetic energy on the adsorbate. Modes against the surface are rough, and those under 100 cm⁻¹ aren't listed.", "free_per_cm": [3102, 1376, 1375, 1133, 1128, 1125, 696, 503, 503], "adsorbed_per_cm": [3108, 1369, 1344, 1166, 1153, 953, 690, 509, 483, 146], "change_of_zero_point_energy_on_adsorption_eV": 0.01}, "structure": {"about": "In Å, from the slab's nearest atom, with z along the outward normal.", "cell_ang": [[12.547, 0.0, 0.0], [-1.763, 12.492, 0.0], [0.0, 0.0, 23.0]], "adsorbate": ["C 0.06 0.92 3.22", "H 0.52 1.77 2.70", "F -1.10 1.22 3.77", "F 0.86 0.38 4.12", "F -0.19 -0.07 2.28"], "nearest_atoms_of_the_slab": ["Ti 0.00 0.00 0.00", "Si 1.92 1.92 0.01", "Si -0.88 2.70 0.03", "Si 0.85 -2.45 -0.07", "Si -2.73 0.70 -0.08", "Si -1.67 -2.37 -0.07", "Si 2.77 -0.45 0.00", "Ti 1.05 4.59 -0.06", "Si -0.42 1.30 -2.14", "Si 0.51 -1.31 -2.18"]}}, "as_the_other_functionals_relaxed_it": {"rev-vdW-DF2": {"lattice_longer_by_percent": 0.6, "bond_from_its_F_to_Ti_ang": 2.33}, "optB88-vdW": {"lattice_longer_by_percent": 1.0, "bond_from_its_F_to_Ti_ang": 2.33}}, "orbital_levels_from_the_vacuum_eV": {"about": "An empty level within 1.2 eV of the vacuum is left out.", "r²SCAN+rVV10": {"free_adsorbate": {"highest_filled": -9.95}}}, "runs_below": "They are those on the slab with its adsorbate, and any that ran out of memory. The references' had like inputs, and are left out with their warnings. The first steps were stopped after six on purpose, which the DFT code can call a failure.", "run_times": ["relaxations with a learned potential, and not DFT (101 atoms): 10 s on one shared H100.", "search for poses with the learned potential PET-MAD-S 1.6.0 and D3 (101 atoms): 1,298 s on 16 vCPUs (AMD EPYC).", "r²SCAN+rVV10 first steps from several poses in the DFT code, 3 runs (101 atoms): 322 to 1,453 s each on 8 vCPUs (AMD EPYC, Intel Xeon).", "r²SCAN+rVV10 relaxation, 2 runs (101 atoms): 90 to 320 s each on 8 vCPUs (AMD EPYC).", "r²SCAN+rVV10 forces at displaced structures, for vibrations, in the DFT code (101 atoms): 3,367 s on 8 vCPUs (Intel Xeon).", "run in the DFT code that needed more memory, 2 runs: 457 to 508 s each on 8 vCPUs (AMD EPYC).", "r²SCAN+rVV10 single point (101 atoms): 296 s on 16 vCPUs (AMD EPYC).", "r²SCAN+rVV10 single point (101 atoms): 946 s on 8 vCPUs (Intel Xeon).", "rev-vdW-DF2 relaxation (101 atoms): 193 s on 8 vCPUs (AMD EPYC).", "rev-vdW-DF2 single point (101 atoms): 215 s on 8 vCPUs (Intel Xeon).", "vdW-DF2 relaxation (101 atoms): 1,316 s on 8 vCPUs (Intel Xeon).", "vdW-DF2 single point (101 atoms): 180 s on 8 vCPUs (Intel Xeon).", "optB88-vdW relaxation (101 atoms): 338 s on 8 vCPUs (Intel Xeon).", "optB88-vdW single point (101 atoms): 91 s on 8 vCPUs (AMD EPYC)."]}